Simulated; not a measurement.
{"formula": "Th2Tl", "space_group": "I4/mcm", "property": "electron–phonon coupling and superconductivity", "method": {"name": "Harmonic phonons and their coupling to the electrons by linear response in PBEsol, with spin–orbit coupling, and then the isotropic Eliashberg equations, with an assumed μ* of 0.13, the conventional value (arXiv:cond-mat/9604124), which we take at the phonons' root mean square energy", "program": "dft", "known_error": "In our tests on 11 heavy superconductors it gave 0.4 to 3.4 times the measured transition temperatures, and typically 0.8 times."}, "notes": ["The mesh of phonons stands for a supercell 12 Å wide. The electrons' smearing of 0.4 eV, with which the phonons were calculated, can hide a weak charge-density wave. For the sums over the Fermi surface, the phonons and their coupling were interpolated onto a much denser mesh.", "A transition temperature of zero means that none was found down to 0.1 K.", "Our own script gets the gap at 0 K, which is Δ and not 2Δ, from the isotropic transition by Mitrović's fit, the coherence length from that gap, and the penetration depth from λ and the plasma energy, as means over directions for a crystal without defects.", "It's in PBEsol since we don't run r²SCAN's linear response with spin–orbit coupling."], "caution": "Some of these results are doubtful; see the notes after them.", "structure": {"cell": {"a": 7.789, "c": 6.18}, "sites": [["Th", "8h", 0.1516, 0.6516, 0], ["Tl", "4a", 0, 0, 0.25]], "relaxed_in": "r²SCAN", "starting_structure": "a calculated one from the Materials Project"}, "values": {"electron_phonon_coupling_lambda": 0.4, "lambda_by_the_element_that_moves": {"Th": 0.3, "Tl": 0.11}, "three_lowest_branches_share_of_lambda_percent": 29, "most_strongly_coupled_share_of_the_zone_that_gives_half_of_lambda_percent": 44, "superconducting_temperature_K": 0.15, "superconducting_temperature_at_other_mu_star_K": {"0.10": 0.36, "0.16": 0}, "superconducting_temperature_anisotropic_K": 0.16, "superconducting_temperature_by_mcmillans_formula_K": 0.17, "superconducting_temperature_by_allen_and_dynes_formula_K": 0.18, "superconducting_gap_meV": 0.023, "london_penetration_depth_nm": 78, "coherence_length_nm": 2300, "sommerfeld_coefficient_with_phonon_enhancement_mJ_per_K2_per_mol_of_formula_units": 7.9, "states_of_both_spins_at_fermi_level_per_eV_per_atom": 0.8, "plasma_energy_eV": 3.0, "root_mean_square_fermi_speed_1e6_m_per_s": 0.36, "coupling_weighted_logarithmic_mean_phonon_energy_meV": 7.8, "coupling_weighted_root_mean_square_phonon_energy_meV": 8.7, "lambda_times_mean_square_phonon_energy_meV2": 31, "phonon_energy_below_which_half_of_lambda_lies_meV": 8.0, "highest_phonon_energy_meV": 17}, "ground_state": {"method": "r²SCAN", "program": "dft", "energy_above_hull_meV_per_atom": 3, "magnetic_order": "none"}, "notes_on_the_results": {"notes": ["The values aren't for the structure given, but for the one to which it relaxes again in PBEsol without spin–orbit coupling, where its volume is 4.5% smaller.", "The anisotropic transition temperature is from equations that let the gap vary over the Fermi surface, and follow the density of states away from the Fermi level. At a quarter of that temperature, the middle 90% of the states at the Fermi level have gaps of 0.019 to 0.028 meV, a spread of 36% of their mean. With a transition under 1 K, that spread is unsure, and isn't among the values.", "With an eighth of the points on the mesh for the Fermi surface, λ comes out within 1%, and the transition within 0.1 K. The full mesh's density of states is within 3% of the converged one. The phonons' own mesh wasn't refined."]}, "run_times": {"this_property": ["PBEsol single point, 2 runs (6 atoms): 5 s (8×8×8 k-mesh) and 6 s (45 k-points) on 4 vCPUs.", "PBEsol relaxation (6 atoms, 192 k-points, 5 steps): 16 s on 4 vCPUs (Intel Xeon 6975P-C).", "PBEsol+SOC DFPT electron–phonon coupling with its ground state, Boltzmann resistivity and Eliashberg equations (6 atoms, 6×6×6 k-mesh, 2×2×2 q-mesh, 14×14×14 fine k- and q-mesh): 67 min on 60 vCPUs (Intel Xeon).", "Together these used 67 vCPU-hours."]}}